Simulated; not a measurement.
{"formula": "Cu3InO6", "space_group": "Cmmm", "property": "vacancy", "of": {"defect": "In vacancy", "ends_as": "another defect, in which one Cu atom has moved into the empty site", "charge": 0}, "method": {"name": "r²SCAN supercell, relaxed in a fixed cell", "program": "dft", "known_error": "In 25 pure metals the vacancy's energy was 0.3 eV from the measured one on average and up to 1.1 eV off, and five vacancies other than O's in compounds with a gap were 0.2 to 1.1 eV too low; no alloy or metallic compound was checked, and of magnetic compounds only two oxides, whose O vacancies were 0.3 and 0.9 eV too high."}, "notes": ["It is in an antiferromagnetic supercell of 120 atoms that repeats every 11.5 Å.", "In the compound the chemical potential of In is at most its element's, and wherever it is lower, the vacancy costs less by as much.", "Only the neutral defect was calculated, though in a crystal with a gap a charged one may cost less.", "The remaining notes are on the crystal's structure and ground state.", "r²SCAN can choose the wrong magnetic order, or give one to a crystal that really has none."], "caution": "The crystal's structure or ground state is in some doubt; see the notes after the results.", "structure": {"cell": {"a": 6.859, "b": 9.628, "c": 3.141}, "sites": [["Cu", "2a", 0, 0, 0], ["Cu", "4f", 0.25, 0.25, 0.5], ["In", "2b", 0.5, 0, 0], ["O", "4j", 0, 0.3475, 0.5], ["O", "8p", 0.1938, 0.1276, 0]], "relaxed_in": "r²SCAN", "starting_structure": "a calculated one from the Alexandria database"}, "values": {"formation_energy_with_its_atom_put_in_its_element_eV": 5.88, "the_same_with_no_atom_moved_eV": 9.15, "element_as": "tetragonal In (space group I4/mmm)", "change_of_net_moment_muB": null}, "ground_state": {"method": "r²SCAN", "program": "dft", "energy_above_hull_meV_per_atom": 40, "magnetic_order": "antiferromagnetic"}, "notes_on_the_results": {"notes": ["Relaxing moves the nearest atoms: 8 O by between 0.23 Å inwards and 0.84 Å outwards. One Cu atom has left its own site and ends in the empty one. The distances that shorten by 0.4 Å or more, to under 3.6 Å, are 4 Cu–O from 4.05 to 1.93 Å, 2 O–O from 2.66 to 1.29 Å, 2 Cu–In from 4.65 to 3.08 Å, 2 Cu–O from 5.66 to 2.44 Å, 4 Cu–Cu from 5.89 to 3.28 Å, 1 Cu–Cu from 6.86 to 3.43 Å and 13 more, which may include new bonds. One further Cu atom moves by 3.5 Å.", "It has a net moment of 3.00 μB. A state with opposed spins on its separate groups of O may lie as low, so its moment is unsure. The crystal's gap in r²SCAN is 0.46 eV, and the vacancy leaves 1.0 empty states in it, about 0.3 eV above the valence band. Its filled levels lie up to about 0.1 eV above the valence band.", "A learned potential (PET-OMat) gave DFT its first guess. It also pushed the atoms around this vacancy to look for other minima, and the lowest that it reached in that way led DFT to a higher form. Six further starting structures for DFT had a new bond between two of the vacancy's anions, or one anion moved into the empty site. Those gave no clearly lower form. The potential also relaxed nearby atoms of other elements into the empty site. Only its lowest result was a further starting structure for DFT, with one Cu moved in from 3.4 Å away. That led to the lowest form. A form with the site still empty could persist behind a barrier, which wasn't calculated. The lowest form with a new pair of O that had no moment was also relaxed with spin started on those atoms. As that spin died, it was relaxed again with its net moment held at first. That gave the lowest form. Such a search can miss a still lower form. Also relaxed: the same site from a starting structure with another element's atom in the empty site, 0.06 eV higher (its largest move is Cu's 3.47 Å, its shortest new contact is O–O at 1.29 Å and its highest filled level lies about 0.2 eV above the valence band); the same site from its first guess, 2.55 eV higher (its largest move is In's 0.21 Å and its highest filled level lies about 0.1 eV above the valence band); the same site from a pushed guess, 2.67 eV higher (its largest move is O's 1.11 Å and its shortest new contact is O–O at 1.38 Å); the same site from a starting structure with bonded anions, 2.77 eV higher; the same site from a starting structure with bonded anions, 3.15 eV higher; the same site from a starting structure with an anion in the empty site, 3.21 eV higher; the same site from a starting structure with bonded anions, 3.22 eV higher; the same site from a starting structure with an anion in the empty site, 4.45 eV higher. Part of that comparison is only on the relaxation's coarser k-points.", "The remaining notes are on the crystal's structure and ground state.", "Without a U, the gap in r²SCAN of a compound with moments on an open d shell can be several times too narrow."]}, "run_times": {"this_property": ["The learned potential PET-OMat, relaxations of a supercell with a vacancy (119 atoms, 1 defect position): 1.9 min on 16 vCPUs (AMD EPYC).", "r²SCAN relaxation in a fixed cell, 8 runs (119 atoms, 8 k-points, spin-polarised): from 78 s (5 steps) to 6.2 min (12 steps) on 16 vCPUs (AMD EPYC), summing to 27 min.", "r²SCAN single point, 8 runs (119 atoms, spin-polarised): from 49 s to 2.1 min (both of those: 8 k-points) on 16 vCPUs (AMD EPYC), summing to 11 min.", "r²SCAN single point, 6 runs (spin-polarised): from 34 s (20 atoms, 48 k-points) to 15 min (119 atoms, 8 k-points) on 4 vCPUs (Intel Xeon), summing to 43 min.", "r²SCAN single point, 2 runs (119 atoms, 36 k-points, spin-polarised): 16 to 47 min each on 16 vCPUs (Intel Xeon).", "r²SCAN relaxation in a fixed cell, 5 runs (8 k-points, spin-polarised): from 3.3 min (119 atoms, 2 steps) to 21 min (120 atoms, 6 steps) on 16 vCPUs (Intel Xeon), summing to 48 min.", "Together these used 43 vCPU-hours.", "Its runs, timed or not, include those on the perfect crystal, but not any shared ones behind its element's energy.", "Besides those, the learned potential PET-OMat, relaxations with an atom of another element moved into the empty site: 32 min on 16 vCPUs (AMD EPYC), for 64 vacancies at once."]}}